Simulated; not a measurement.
{"formula": "Cs2NaSmCl6", "space_group": "Fm-3m", "property": "phonon spectrum", "method": {"name": "harmonic phonons by finite displacements in r²SCAN+rVV10", "program": "Our DFT code for the forces and phonopy 4.13 for the interpolation, with our own scripts for the force constants and sums", "known_error": "In our tests of r²SCAN, 11 of 136 crystals with a measured structure had an imaginary mode, and in 7 crystals whose lowest mode was at 20i to 73i cm⁻¹, VASP's lay within 9 cm⁻¹ of it."}, "notes": ["The LO–TO splitting is from Born charges and ε∞ found by perturbation theory in our DFT code with r²SCAN.", "The optical frequencies at Γ are without the shift of the longitudinal modes.", "The zone's boundary is listed only where a wave doubles the cell.", "A negative frequency is an imaginary one.", "Our tests of these vibrations against measurement had no crystal with a partly filled 4f shell in the core.", "The remaining notes are on the crystal's structure and ground state.", "Sm is calculated as trivalent, with its 4f electrons held in the core, so their moment and levels are left out. Its PAW file is pslibrary's, regenerated with an added f projector that was set by agreement with VASP.", "Sm's empty 4f level may really lie below the conduction band, and narrow the gap.", "The gap in r²SCAN+rVV10 is usually too narrow, unless a real 4f level lies inside it."], "caution": "Some of these results are doubtful; see the notes after them.", "structure": {"cell": {"a": 10.742}, "sites": [["Cs", "8c", 0.25, 0.25, 0.25], ["Na", "4a", 0, 0, 0], ["Sm", "4b", 0.5, 0.5, 0.5], ["Cl", "24e", 0.2511, 0, 0]], "relaxed_in": "r²SCAN+rVV10", "starting_structure": "a calculated one from the Materials Project"}, "values": {"has_imaginary_modes": null, "highest_frequency_cm-1": 303, "optical_frequencies_at_gamma_cm-1": [-10, -10, -10, 44, 44, 44, 51, 51, 51, 70, 70, 70, 95, 95, 95, 117, 117, 117, 189, 189, 189, 241, 241, 262, 262, 262, 295], "highest_longitudinal_frequency_at_gamma_cm-1": 298, "frequencies_at_zone_boundary_cm-1": {"X": [9, 38, 38, 39, 40, 40, 49, 49, 57, 60, 69, 69, 75, 77, 77, 95, 95, 98, 98, 108, 125, 189, 189, 194, 241, 262, 262, 264, 270, 289], "L": [36, 36, 40, 40, 42, 45, 48, 51, 51, 54, 54, 55, 76, 84, 84, 104, 104, 108, 108, 119, 125, 170, 170, 176, 246, 246, 261, 261, 293, 303]}, "dispersion_cm-1": {"(ζ, 0, 0)": {"ζ = 0": [-10, -10, -10, 0, 0, 0, 44, 44, 44, 51, 51, 60, 70, 70, 70, 95, 95, 117, 117, 117, 125, 189, 189, 189, 241, 241, 262, 262, 295, 298], "ζ = 1/2": [-3, 24, 24, 42, 42, 42, 43, 43, 43, 51, 51, 73, 74, 74, 75, 95, 95, 111, 111, 121, 121, 174, 189, 189, 241, 251, 262, 262, 286, 297], "ζ = 1": [9, 38, 38, 39, 40, 40, 49, 49, 57, 60, 69, 69, 75, 77, 77, 95, 95, 98, 98, 108, 125, 189, 189, 194, 241, 262, 262, 264, 270, 289]}, "(ζ, ζ, 0)": {"ζ = 0": [-10, -10, -10, 0, 0, 0, 44, 44, 44, 51, 51, 60, 70, 70, 70, 95, 95, 117, 117, 117, 125, 189, 189, 189, 241, 241, 262, 262, 295, 298], "ζ = 1/2": [33, 35, 37, 41, 43, 44, 46, 47, 48, 53, 54, 69, 72, 76, 83, 94, 103, 109, 110, 118, 123, 170, 174, 190, 246, 247, 261, 262, 288, 300], "ζ = 1": [9, 38, 38, 39, 40, 40, 49, 49, 57, 60, 69, 69, 75, 77, 77, 95, 95, 98, 98, 108, 125, 189, 189, 194, 241, 262, 262, 264, 270, 289]}, "(ζ, ζ, ζ)": {"ζ = 0": [-10, -10, -10, 0, 0, 0, 44, 44, 44, 51, 51, 60, 70, 70, 70, 95, 95, 117, 117, 117, 125, 189, 189, 189, 241, 241, 262, 262, 295, 298], "ζ = 1/4*": [25, 26, 26, 30, 30, 38, 43, 43, 43, 55, 55, 65, 65, 76, 76, 98, 98, 114, 114, 118, 126, 180, 180, 183, 245, 245, 261, 261, 294, 301], "ζ = 1/2": [36, 36, 40, 40, 42, 45, 48, 51, 51, 54, 54, 55, 76, 84, 84, 104, 104, 108, 108, 119, 125, 170, 170, 176, 246, 246, 261, 261, 293, 303]}}, "density_of_states": {"bin_width_cm-1": 20, "percent_of_modes": [1, 12, 22, 12, 8, 12, 3, 0, 4, 6, 0, 0, 7, 7, 5, 1], "percent_imaginary": 0.1}, "mean_frequency_cm-1": null, "zero_point_energy_meV_per_atom": null, "vibrational_entropy_J_per_K_mol_atoms": null, "isochoric_heat_capacity_J_per_K_mol_atoms": null}, "ground_state": {"method": "r²SCAN+rVV10", "program": "our DFT code", "energy_above_hull_meV_per_atom": 0, "magnetic_order_without_4f_moments": "none"}, "notes_on_the_results": {"notes": ["The force constants are from frozen waves at 6 distinct wavevectors, on a superlattice that is at least 21 Å across. One more wave was calculated, where the interpolation was imaginary.", "It isn't settled whether any mode is imaginary. The lowest calculated mode is 10i cm⁻¹ at Γ. That mode's stiffness is within the calculation's noise of zero. It has 100% of its kinetic energy on Cl. Cl moves furthest.", "The sums over the modes don't count as values, since they need every mode to be real, which is in doubt. With every imaginary mode taken as a real one of the same size, the sums over the zone give a mean frequency of 119 cm⁻¹, a zero-point energy of 22.1 meV per atom, and at 298 K an entropy of 46.0 and a heat capacity of 24.0 J/(K·mol of atoms). The lowest gap in the spectrum runs from 84 to 94 cm⁻¹.", "The dispersion's lines are in the reciprocal axes of the conventional cell, and run from Γ up to the wave that doubles the primitive cell. A point with * is interpolated, which is least sure for the lowest branches, and can make a real mode imaginary. At ζ = 0 the longitudinal modes have their shift for that direction. Here the interpolation may well make the lowest modes too soft."]}, "run_times": {"this_property": ["Our DFT code, r²SCAN+rVV10 single point, 6 runs (10 atoms): from 17 s to 46 s (both of those: 4×4×4 k-mesh) on 4 vCPUs (AMD EPYC), summing to 3.4 min.", "Our DFT code, r²SCAN+rVV10 single point, 24 runs: from 15 s (20 atoms, 32 k-points) to 70 s (80 atoms, 9 k-points) on 16 vCPUs (AMD EPYC), summing to 13 min.", "Our DFT code, r²SCAN DFPT permittivity and Born charges with their ground state (10 atoms, 3×3×3 k-mesh, 4×4×4 k-mesh for the field's response in a reduced basis, 8×8×8 k-mesh for the sum of the electric susceptibility): 2.6 min on 4 vCPUs (AMD EPYC).", "phonopy, phonon spectrum and thermal properties from given force constants (10 atoms): 2 s on 4 vCPUs (AMD EPYC).", "phonopy, phonon density of states from given force constants (10 atoms): 2 s on 4 vCPUs (AMD EPYC).", "phonopy, phonon dispersion from given force constants (10 atoms): 2 s on 4 vCPUs (AMD EPYC).", "Together these used 4.0 vCPU-hours."]}}